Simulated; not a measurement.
{"material": "amorphous In₉₀Ge₁₀ oxide", "family": "amorphous oxide semiconductors", "design": {"base": "In", "second": "Ge", "second_percent": 10, "third": null, "third_percent": 0, "fourth": null, "fourth_percent": 0}, "nominal_atomic_percent": {"Ge": 3.92, "In": 35.29, "O": 60.78}, "method": "One cell of this glass, which learned potentials quenched from the melt and DFT then relaxed. One cell's values scatter about the glass's. Springs kept the hot anions from pairing. So fast a quench leaves more disorder than a real glass has, and the composition may really crystallise or unmix. VASP then calculated the cells in r²SCAN+rVV10 at one k-point, without spin. A cell counts as relaxed if no force is over 0.15 eV/Å. A learned potential proposes how the ions follow a strain or a field, and directions in which it slides are pinned. That can leave one cell's modulus a fifth too high. The moduli are Voigt's averages, an upper bound. Neighbours are counted within 1.32 times the cation's usual distance to its three nearest anions, and their means are over the cations. The mean bond length averages each kind of bond's median. The formation energy is from the elements' crystals and molecules, whose runs had their own cutoff and k-meshes, with no correction. The electrons' responses are plain r²SCAN's. ε∞ is from our DFT code, by perturbation theory on a 3×3×3 mesh, with the cells as VASP had relaxed them. The ions' part of κ is VASP's, with Born charges from a finite field at one k-point. The spectrum is VASP's, of independent electrons on a 3×3×3 mesh, with the empty bands raised by HSE06's shift. Tauc's line is fitted where α is 30,000 to 200,000 per cm, and no gap is given where it ends well below the cells' lowest transitions. The index is at 633 nm, from our DFT code's ε∞, with that spectrum's dispersion.", "check_against_measurements": {"summary": "Against measurements on dense films and bulk glasses of oxides and oxynitrides, this method's mean error, and its root-mean-square error in a change, were: density 1% low and 5% (45 cases); Young's modulus 18% low and 21% (29 cases); index 1% high and 3% (34 cases); dielectric constant κ 3% low and 37% (76 cases); Tauc gap 13% low and 23% (31 cases, and 1 with no value). Over amorphous materials of all sorts, they were 1% high and 2% for 50 bond lengths, and 1% high and 13% for 53 coordination numbers. No formation energy or thermal conductivity was compared. Those cases had ε∞ from VASP's finite field at one k-point, so the index and κ with our DFT code's ε∞ haven't been compared with measurements.", "properties": {"density": {"bar": "met", "least_change_taken_as_resolved": "12%"}, "Young's modulus": {"bar": "missed, with an error in a change of 21% (23% among films), against a bar of 11% and 64% for predicting no change", "least_change_taken_as_resolved": "26%"}, "refractive index": {"bar": "missed, with an error in a change of 4.1% among films, against a bar of 3.5% and 19% for predicting no change", "least_change_taken_as_resolved": "7%"}, "dielectric constant κ": {"bar": "missed, with an error in a change of 37% (45% among films), against a bar of 15% and 90% for predicting no change", "least_change_taken_as_resolved": "57%"}, "mean bond length": {"bar": "missed, with an error in a change of 2.7% among films, against a bar of 2% and 22% for predicting no change", "least_change_taken_as_resolved": "4%"}, "mean coordination number": {"bar": "missed, with an error in a change of 13% (15% among films), against a bar of 10% and 69% for predicting no change", "least_change_taken_as_resolved": "17%"}}}, "atoms_in_the_cell": {"Ge": 4, "In": 36, "O": 62}, "density_g_per_cm3": 6.72, "youngs_modulus_gpa": 89.347, "mean_coordination": 5.625, "mean_bond_length_angstrom": 2.141, "formation_energy_ev_per_atom": -1.771, "static_dielectric_constant": 15.735, "refractive_index": 2.177, "bulk_modulus_gpa": 109.059, "shear_modulus_gpa": 32.765, "electronic_dielectric_constant": 4.439, "hse06_gap_between_levels_at_gamma_ev": 2.223, "failures": [], "structure_from_the_learned_potential": {"cubic_cell_side_angstrom": 11.031, "positions_angstrom": {"Ge": [[9.727, 9.428, 5.82], [10.282, 10.223, 1.74], [1.37, 9.348, 9.004], [4.507, 5.566, 5.084]], "In": [[1.156, 6.913, 6.428], [1.282, 7.503, 0.316], [3.891, 5.822, 0.894], [7.119, 6.139, 0.136], [6.827, 0.615, 8.913], [10.624, 5.034, 0.983], [4.475, 3.162, 8.897], [6.485, 10.54, 4.971], [2.262, 3.731, 6.181], [8.562, 3.047, 10.581], [5.661, 3.054, 0.753], [1.147, 0.915, 6.868], [3.641, 1.815, 3.678], [2.557, 10.451, 1.399], [3.73, 6.496, 8.285], [6.918, 8.664, 7.95], [7.314, 4.759, 8.111], [7.224, 5.093, 3.144], [0.295, 4.355, 8.693], [4.302, 0.725, 6.971], [9.253, 7.454, 2.853], [6.093, 0.202, 1.262], [8.352, 1.655, 3.222], [0.136, 1.246, 10.328], [5.06, 8.045, 2.702], [10.09, 4.419, 5.46], [0.631, 1.826, 3.385], [8.663, 9.47, 10.456], [2.204, 3.084, 0.695], [4.579, 8.769, 10.497], [1.828, 6.353, 3.258], [6.36, 2.868, 5.569], [2.888, 9.497, 4.81], [7.604, 7.039, 5.395], [9.796, 6.962, 8.702], [9.114, 1.737, 6.916]], "O": [[2.465, 11.018, 3.424], [0.756, 9.382, 1.537], [3.704, 6.642, 6.165], [7.147, 10.924, 3.016], [9.197, 4.605, 9.195], [1.623, 7.922, 4.676], [6.559, 10.133, 10.554], [6.887, 3.138, 3.583], [6.26, 5.401, 5.198], [9.967, 2.917, 3.987], [1.825, 1.946, 5.164], [7.8, 1.166, 5.403], [5.889, 10.476, 7.269], [5.55, 7.358, 0.729], [5.763, 4.948, 1.604], [4.576, 1.609, 1.815], [5.403, 1.637, 10.103], [1.222, 2.907, 9.819], [5.192, 4.93, 8.066], [3.903, 3.914, 10.824], [1.474, 1.109, 0.906], [4.925, 9.136, 4.471], [9.006, 9.019, 1.49], [1.854, 5.135, 1.312], [1.12, 5.146, 4.957], [0.781, 11.003, 8.709], [10.994, 2.804, 7.039], [2.208, 3.003, 2.786], [4.068, 6.148, 3.482], [8.18, 7.486, 9.958], [3.161, 6.918, 10.279], [4.528, 9.768, 1.39], [9.793, 0.041, 0.217], [0.147, 5.997, 10.205], [10.168, 0.455, 2.928], [6.827, 4.261, 10.222], [2.877, 7.626, 1.823], [8.595, 5.645, 1.537], [4.149, 3.821, 5.194], [5.924, 2.215, 7.536], [0.042, 6.752, 2.095], [3.011, 2.221, 7.652], [5.02, 1.139, 5.035], [10.577, 5.706, 7.16], [8.206, 3.706, 6.488], [8.329, 10.05, 8.499], [7.775, 6.751, 7.433], [7.498, 1.968, 1.076], [8.724, 1.672, 8.995], [10.285, 3.034, 0.723], [2.676, 10.523, 6.581], [7.044, 7.323, 3.329], [2.047, 8.119, 7.957], [9.937, 8.93, 4.175], [5.195, 7.965, 8.724], [8.992, 5.859, 4.36], [10.437, 8.324, 6.978], [2.106, 5.111, 7.753], [7.878, 9.101, 5.886], [11.016, 8.589, 9.852], [10.296, 0.052, 6.15], [2.596, 9.636, 10.302]]}}, "structure_relaxed_by_dft": {"cubic_cell_side_angstrom": 11.02, "positions_angstrom": {"Ge": [[9.719, 9.424, 5.8], [10.255, 10.206, 1.753], [1.358, 9.345, 8.988], [4.501, 5.562, 5.073]], "In": [[1.154, 6.898, 6.415], [1.28, 7.507, 0.306], [3.891, 5.82, 0.898], [7.114, 6.13, 0.127], [6.821, 0.616, 8.907], [10.621, 5.022, 0.974], [4.463, 3.165, 8.889], [6.481, 10.531, 4.964], [2.253, 3.719, 6.168], [8.55, 3.044, 10.572], [5.657, 3.053, 0.756], [1.15, 0.914, 6.866], [3.64, 1.804, 3.673], [2.551, 10.415, 1.416], [3.722, 6.494, 8.277], [6.912, 8.66, 7.943], [7.307, 4.754, 8.096], [7.217, 5.084, 3.136], [0.304, 4.353, 8.688], [4.299, 0.718, 6.974], [9.243, 7.436, 2.841], [6.087, 0.196, 1.255], [8.339, 1.657, 3.216], [0.133, 1.257, 10.336], [5.065, 8.049, 2.698], [10.079, 4.416, 5.457], [0.623, 1.824, 3.383], [8.663, 9.463, 10.437], [2.223, 3.071, 0.71], [4.578, 8.758, 10.489], [1.821, 6.354, 3.248], [6.349, 2.869, 5.564], [2.891, 9.477, 4.825], [7.598, 7.034, 5.386], [9.787, 6.966, 8.687], [9.102, 1.739, 6.912]], "O": [[2.467, 10.995, 3.435], [0.74, 9.364, 1.53], [3.701, 6.653, 6.154], [7.134, 10.914, 3.01], [9.19, 4.591, 9.193], [1.616, 7.914, 4.668], [6.55, 10.111, 10.531], [6.867, 3.129, 3.574], [6.256, 5.394, 5.198], [9.953, 2.926, 3.976], [1.821, 1.93, 5.154], [7.795, 1.165, 5.394], [5.886, 10.464, 7.263], [5.559, 7.355, 0.724], [5.755, 4.942, 1.612], [4.564, 1.607, 1.808], [5.389, 1.629, 10.092], [1.233, 2.915, 9.828], [5.184, 4.937, 8.061], [3.905, 3.913, 10.815], [1.482, 1.096, 0.915], [4.927, 9.124, 4.477], [8.977, 9.001, 1.486], [1.864, 5.134, 1.318], [1.121, 5.139, 4.942], [0.781, 11.007, 8.712], [10.99, 2.809, 7.036], [2.204, 3.009, 2.797], [4.063, 6.15, 3.469], [8.17, 7.478, 9.942], [3.166, 6.91, 10.271], [4.532, 9.764, 1.393], [9.782, 0.039, 0.223], [0.151, 5.996, 10.192], [10.145, 0.46, 2.935], [6.808, 4.252, 10.206], [2.874, 7.656, 1.822], [8.587, 5.617, 1.523], [4.145, 3.812, 5.184], [5.93, 2.228, 7.536], [0.038, 6.74, 2.09], [3.008, 2.217, 7.643], [5.01, 1.134, 5.04], [10.565, 5.7, 7.152], [8.202, 3.706, 6.477], [8.333, 10.049, 8.479], [7.768, 6.745, 7.424], [7.495, 1.962, 1.075], [8.723, 1.665, 8.992], [10.272, 3.014, 0.736], [2.671, 10.498, 6.6], [7.035, 7.319, 3.319], [2.037, 8.099, 7.95], [9.928, 8.927, 4.148], [5.181, 7.964, 8.704], [8.986, 5.855, 4.354], [10.432, 8.317, 6.958], [2.117, 5.097, 7.745], [7.872, 9.097, 5.875], [10.978, 8.59, 9.832], [10.294, 0.059, 6.137], [2.581, 9.617, 10.298]]}}, "run_times": ["r²SCAN response to a field in our DFT code, 4 runs (102 atoms): 27 to 28 s each on one H100."]}